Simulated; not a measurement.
{"formula": "Y3Au2Ga3", "space_group": "Cmcm", "property": "optical response and colour of a metal", "method": {"name": "r²SCAN", "program": "dft", "known_error": "In our tests on 21 metals, its reflectance near 633 nm missed the measured one by 4 percentage points in the median, but by 19 to 28 in copper, TiN and AuAl₂, and in an earlier test by 38 in VN."}, "notes": ["The spectrum is that of independent particles, without local fields or spin–orbit coupling. The free electrons' damping isn't calculated, but taken as 0.1 eV. The transitions between bands are smeared by 0.1 eV, and their lifetimes, which would smooth peaks and dips, are left out.", "A reflectance is a flat surface's at normal incidence, and the colour is that of its mirror reflection in daylight. They and ε are means over polarisations. The film is free-standing and has that mean ε, and the sunlight is AM1.5G. The sphere is far smaller than the wavelength, and a value for a range is a mean over photon energy.", "r²SCAN puts the filled d bands of Au too high, so any transitions from them begin too low, in a true metal by some tenths of an eV.", "The lowest plasmon is taken as the first energy at which ε₁ rises through zero with an ε₂ under 2, or under 5 if that zero is sharp. The strongest peak of energy loss can lie far higher. Over 8 eV ε₁ often grazes zero, so the plasmon can be many eV wide, and another zero could have counted. Its energy hasn't been tested against measurement."], "values": {"unscreened_plasma_energy_of_free_electrons_eV": 3.17, "least_unscreened_plasma_energy_over_polarisations_eV": 2.29, "polarisation_of_plasmon_and_onset": "along a", "lowest_plasmon_eV": 13.48, "interband_onset_eV": null, "reflectance_percent": {"450 nm": 40, "550 nm": 46, "633 nm": 53, "650 nm": 54}, "permittivity_at_633_nm": {"ε1": -3.5, "ε2": 13}, "interband_ε2": {"0.5 eV": 49, "0.75 eV": 49, "1 eV": 33, "1.25 eV": 32, "1.5 eV": 23, "2 eV": 13, "3 eV": 10, "5 eV": 8.8}, "plasmonic_quality_−ε1/ε2_at_633_nm": 0.26, "colour_CIELAB": {"L*": 74, "a*": 2, "b*": 6, "C*": 7}, "sunlight_absorbed_by_an_opaque_piece_percent": 45, "daylight_through_a_10_nm_film_percent": 35, "width_of_hyperbolic_range_eV": 0.0, "absorption_of_a_small_sphere_in_water_um2_per_um3": {"400 to 700 nm": 20, "700 to 1350 nm": 6.0}, "mean_interband_ε2_from_800_to_2500_nm": 37}, "structure": {"cell": {"a": 4.409, "b": 10.595, "c": 14.665}, "sites": [["Y", "4c", 0, 0.136, 0.25], ["Y", "8f", 0, 0.4067, 0.1089], ["Au", "8f", 0, 0.3023, 0.6046], ["Ga", "4c", 0, 0.8492, 0.25], ["Ga", "8f", 0, 0.1118, 0.0359]], "relaxed_in": "r²SCAN", "starting_structure": "a calculated one from the Alexandria database"}, "ground_state": {"method": "r²SCAN", "program": "dft", "energy_above_hull_meV_per_atom": 20, "magnetic_order": "none"}, "notes_on_the_results": {"notes": ["The free electrons' plasma energy is 3.17 eV (4.1 along a, 2.8 along b and 2.3 along c). The plasmon is given for light polarised along a, where the crystal conducts best. That polarisation's ε₁ first rises through zero at 2.02 eV, but with an ε₂ of 11 that is too damped to count as a plasmon. The lowest zero that is sharp, or has little loss, is the plasmon at 13.48 eV.", "For light polarised along a, the ε₂ of the transitions between bands is already over 1 at 0.3 eV, the lowest energy that is looked at, so no onset is given. A clear window, in which it stays under 1 just above the plasmon, is looked for only where the plasmon lies under 5 eV.", "At 633 nm, by axis, ε is −0.81 + 12i along a, −5.8 + 14i along b and −3.7 + 15i along c. Depending on the polarisation, it reflects 46% along a, 58% along b and 54% along c, a contrast of 11 points by the unrounded values.", "The absorption of a small sphere of it in water has no strong, clear peak between 0.5 and 5 eV, but rises to 56 μm² per μm³ by 5 eV. The sphere's plasmon needs ε₁ near −3.5 and a small ε₂.", "From 0.32 eV to 1.27 eV, ε₁ is negative for one polarisation and positive for another, and that is the widest of several such stretches. But to count as hyperbolic it has to be larger in size than ε₂ in both, and no such range is 0.05 eV wide. Within that stretch it comes nearest at 0.56 eV, where ε is −39 + 53i along a, 27 + 65i along b and 26 + 50i along c."]}, "run_times": {"this_property": ["r²SCAN single point with independent-particle optics (16 atoms, 160 k-points, 40-point k-mesh for the optics, 239 bands, k·p interpolation between the k-points): 2.4 min on 4 vCPUs (AMD EPYC)."]}}